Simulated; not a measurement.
{"formula": "Rb4N2Cl3", "space_group": "C2/c", "property": "refractive index and optical absorption", "method": {"name": "r²SCAN+rVV10 by independent particles, moved to HSE06's gap, without excitons, local fields, phonons or spin–orbit coupling", "program": "dft", "known_error": "We have no test on magnets, and in our tests on 54 other crystals with direct gaps over 1.2 eV, it missed the refractive index measured below the gap by 3% on average."}, "notes": ["In a magnet one shift for all transitions is crude, and those within an ion's own shell, which colour many such crystals, are missing.", "The onsets share the error of HSE06's gap. We have no test on such magnets, and in our tests on 44 magnetic insulators of 3d metals HSE06 missed the measured gap by 0.7 eV on average.", "The remaining notes are on the crystal's structure and ground state.", "r²SCAN+rVV10 can choose the wrong magnetic order, or give one to a crystal that really has none."], "caution": "The crystal's structure or ground state is in some doubt; see the notes after the results.", "structure": {"cell": {"a": 14.93, "b": 8.84, "c": 8.523, "beta": 93.58}, "sites": [["Rb", "8f", 0.0487, 0.2237, 0.011], ["Rb", "8f", 0.2168, 0.4409, 0.3469], ["N", "8f", 0.2476, 0.2767, 0.0624], ["Cl", "4e", 0, 0.5126, 0.25], ["Cl", "8f", 0.1317, 0.0973, 0.3632]], "relaxed_in": "r²SCAN+rVV10", "starting_structure": "a calculated one from the Alexandria database"}, "values": {"refractive_index_at_long_wavelengths": 1.57, "electronic_permittivity": 2.46, "refractive_index_at_589_nm": 1.59, "refractive_index_at_589_nm_by_polarisation": {"along b": 1.56, "at 13° from a": 1.57, "at 17° from c": 1.63}, "birefringence_at_long_wavelengths": 0.048, "birefringence_at_589_nm": 0.073, "abbe_number": null, "onset_of_direct_absorption_at_1_per_μm_eV": 1.9, "onset_above_band_gap_eV": 0.04, "onset_of_direct_absorption_at_10_per_μm_eV": 6.27, "direct_absorption_at_589_nm_per_μm": 0.02, "efficiency_of_an_ideal_solar_cell_0.5_μm_thick_by_direct_absorption_percent": 8.9}, "ground_state": {"method": "r²SCAN+rVV10", "program": "dft", "energy_above_hull_meV_per_atom": 55, "magnetic_order": "ferromagnetic", "kind_of_order_is_decided_in_this_method": false}, "notes_on_the_results": {"notes": ["Every transition is moved up by 0.92 eV, which makes the least direct gap 1.87 eV, as in HSE06. That is also its band gap.", "The transition across r²SCAN+rVV10's least direct gap, at Γ, is forbidden or nearly so: its Kane energy 2|p|²/m is under 0.01 eV. No transition at that point up to 3.0 eV higher has a mean Kane energy of 1 eV.", "The polarisations' onsets lie close together: their spread, from where one reaches 1 per μm to where all do, is 0.03 eV.", "Up to 9 eV, the mean ε₂, smoothed by 0.1 eV, has peaks of 0.45 at 3.5 eV and 1.2 at 6.7 eV.", "Light of 589 nm lies above the direct gap, so the index there is the real part of a complex one, which we haven't tested and which can change fast with the wavelength. The mean index doesn't rise from 656 nm to 486, where it is 1.65 and 1.62, so it has no Abbe number.", "Sunlight (AM1.5G) offers 17.8 mA/cm² above the band gap of 1.87 eV, of which a film 500 nm thick on a mirror, with no reflection at its front, absorbs 6.3. With only the radiative loss of a perfect absorber with that gap, a film's efficiency would be 8.9%.", "The remaining notes are on the crystal's structure and ground state.", "The magnetic order is undecided, since a rougher run with opposed spins, which are slight within the atomic spheres, ended near or below parallel spins and wasn't followed up.", "Where a spin is spread over several atoms, as here, the gap in r²SCAN+rVV10 was typically about half of HSE06's in our tests."]}, "run_times": {"this_property": ["HSE06 single point with band energies (18 atoms, 18 k-points, bands at 6 k-points, spin-polarised): 57 s on 32 vCPUs (Intel Xeon).", "r²SCAN+rVV10 single point with independent-particle optics (18 atoms, 72 k-points, 36-point k-mesh for the optics, 166 bands, k·p interpolation between the k-points, spin-polarised): 96 s on 16 vCPUs (Intel Xeon).", "r²SCAN+rVV10 single point with independent-particle optics (18 atoms, 72 k-points, 1 k-point for the optics, 29 empty bands, spin-polarised): 67 s on 16 vCPUs (Intel Xeon).", "Together these used 74 vCPU-minutes."]}}